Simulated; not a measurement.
{"formula": "Pd5Cu2Ag2", "space_group": "P-1", "property": "plasma frequency and Fermi velocity", "method": {"name": "r²SCAN", "program": "The DFT code and BoltzTraP2 26.3.1", "known_error": "In our tests on 28 metals, its plasma frequencies missed the measured ones by 13% in the median and were mostly too high, most of all in the magnets Fe and FeSn, at 1.7 and 2.6 times the measured."}, "notes": ["BoltzTraP2 interpolated the bands from 2282 irreducible k-points. The sums over the Fermi surface are at 300 K, without spin–orbit coupling. The plasma frequency is Drude's, unscreened. All electrons are taken to have one mean free path λ, which isn't calculated. Correlations that make electrons heavier are left out."], "values": {"plasma_frequency_eV": 4.31, "rms_fermi_velocity_1e5_m_per_s": 3.98, "resistivity_times_mean_free_path_1e-16_ohm_m2": 13.3, "lowest_plasma_frequency_eV": 3.65, "highest_plasma_frequency_eV": 4.75, "resistivity_times_mean_free_path_along_best_axis_1e-16_ohm_m2": 11.1, "resistivity_times_mean_free_path_along_worst_axis_1e-16_ohm_m2": 16.6}, "structure": {"cell": {"a": 4.735, "b": 4.773, "c": 6.199, "alpha": 74.45, "beta": 81.65, "gamma": 81.17}, "sites": [["Pd", "1a", 0, 0, 0], ["Pd", "2i", 0.2292, 0.1215, 0.55], ["Pd", "2i", 0.4468, 0.22, 0.1089], ["Cu", "2i", 0.3308, 0.6767, 0.3279], ["Ag", "2i", 0.1179, 0.5563, 0.7678]], "relaxed_in": "r²SCAN", "starting_structure": "a calculated one from the Alexandria database"}, "ground_state": {"method": "r²SCAN", "program": "dft", "energy_above_hull_meV_per_atom": 44, "magnetic_order": "none"}, "notes_on_the_results": {"notes": ["The plasma frequency is 4.75 eV at 5° from the normal to the ab plane, 4.46 at 19° from b and 3.65 at 10° from a, with a root mean square of 4.31. On their own k-mesh, these sums have 0.66 states per eV and atom at the Fermi level.", "The resistivity times λ is 11.1 × 10⁻¹⁶ Ω m² at 8° from the normal to the ab plane, 13.2 at 19° from [1−10] and 16.6 at 18° from [110], with a harmonic mean of 13.3."]}, "run_times": {"this_property": ["r²SCAN single point with band energies, 7 runs (9 atoms, 336 k-points): from 14 s (bands at 761 k-points) to 34 s (bands at 320 k-points) on 16 vCPUs, summing to 2.9 min.", "BoltzTraP2, band interpolation and Boltzmann transport, 3 runs (9 atoms, 7 bands): from 13 s (304 irreducible k-points) to 36 s (2,282 irreducible k-points) on 4 vCPUs (AMD EPYC), summing to 64 s.", "Together these used 51 vCPU-minutes."]}}